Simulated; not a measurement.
{"step": "AlH3(N(CH3)3)* → AlH2(N(CH3)3)* + H*", "covered_by": "hfac*, 2 in the cell, or 1.1 a nm²", "abbreviations": {"hfac": "hexafluoroacetylacetonate, C5HO2F6"}, "face": "θ-CuAl₂(001)", "about": "Part of a network of reactions for the thermal atomic layer deposition of CuAl2 on itself. The slab was cut from the crystal at rev-vdW-DF2's lattice (a = 6.044, c = 4.870 Å), and is 7.1 Å thick, with its lowest 55% of atoms held and Al outermost. In rev-vdW-DF2 it had the lowest surface energy of 29 endings of 9 low-index faces that aren't polar, each in its smallest cell, at chemical potentials midway between those of the film's equilibria with its two neighbouring solids. In rev-vdW-DF2's tests of this slab with Cl, CO and an adatom, a finer k-mesh than the energies' moved an energy of adsorption by up to 0.07 eV (5.8%), a wider cell (where the site was the same) by 0.02 eV (1.8%), and more held layers by 0.10 eV (8.0%), where the percentages are of those energies' mean size. The film is taken to be this form of the crystal, though it may grow in another, or be amorphous.", "method": "Plane-wave PAW DFT in our DFT code. rev-vdW-DF2 made the structures and vibrations, from starts that learned potentials proposed, and r²SCAN+rVV10, optB88-vdW and RPBE are single points on those structures. optB88-vdW is close kin to rev-vdW-DF2, so their agreement shows little. RPBE has no dispersion, so it binds large fragments too weakly, to the slab and to each other. A star marks what is adsorbed. Energies are electronic, with no zero-point energy unless they say so. PET-MAD ran with D3 dispersion. The slab is Al80Cu30, with its lowest 60 atoms held, in a cell of 1.83 nm² by 25 Å, with a dipole correction. Its k-mesh is 2×2 shifted for structures and 3×3 for energies, which are extrapolated from a Gaussian smearing of 0.2 eV. Each energy had a search for lower electronic states. rev-vdW-DF2's also tested for a magnet, and the other methods have spin only where it found one. In a bond or a structure the slab's atoms are marked (s) and the layer's (l), and z is from the slab's highest atom under the layer alone. Atoms count as bonded within 1.22 times the sum of their covalent radii plus 0.1 Å, and hollows of different stacking aren't told apart. Wavenumbers are with the slab held still, so by the reduced mass the stretch of a bond to one of its atoms is too low, by up to about half where that atom is much the lighter. The layer is held still too, so the stretch of a heavy atom's bond to one of its light atoms can be several times too low. The layer's copies are spectators, and whatever the equation names is added to them. Every structure has that same count, which stay whole on the slab but are arranged anew, and its energy is taken against the layer alone, as its own search arranged it, which needn't be the lowest way. What is added can squeeze the spectators into the rest of a small cell, which can cost more than on a wide face at this coverage. Only a metal atom that is added, bare or in a complex, may bond to spectators, and not if one of its ligands is their like. Any other bond to one counts as another species, and so as another step. Whether such a layer would form, or last at a process's temperature, isn't tested here. Each reactant and product is at its lowest found, in a cell of its own with the whole layer. But AlH3(N(CH3)3)* was sought by landing the free molecule, so a lower form may lie behind a barrier. A path may pass through such a form, and the values still count from the given one.", "the_layer_alone_in_rev-vdW-DF2": {"copies_by_their_bonds": {"C to 1 Al; O to 1 Al; O to 2 Al": 2}}, "search": "The learned potential PET-MAD began 18 scans and 40 guesses with the bonds half made, tried tops in 64 further arrangements of the spectators, and refined the lowest. DFT tried 3 of its lowest paths, and a lower one may exist. Moves between sites, of the spectators too, are taken to be faster than the step.", "known_errors": ["Against 15 barriers of small molecules on Ru, Rh, Ir and NiAl, derived from measurements (three are those of functionals that match molecular beams, one of them RPBE), the mean absolute error was 0.41 eV (46% of the mean size) in rev-vdW-DF2, 0.50 (55%) in r²SCAN+rVV10, 0.35 (39%) in optB88-vdW and 0.16 (18%) in RPBE. On average rev-vdW-DF2 put the 7 from the gas 0.56 eV (77%) too low, the 5 splittings on the surface 0.29 eV (31%) too low and the 3 recombinations 0.28 eV (22%) too high. In rev-vdW-DF2, 29 differences between them of over 0.2 eV (0.87 on average) were 58% off, and 86% had the right sign. So rev-vdW-DF2 missed our pass mark (0.2 eV and 25%, with differences under 50% off and 85% right in sign). RPBE met it. Trends between faces are barely tested. No measured case had a halogen, a precursor or a large ligand, or was on Mo or a silicide.", "In all 26 whole reactions that were checked against tabulated enthalpies (of metal halides, carbonyls and RuO₄), all four methods put the way from the gaseous precursor to the film too far uphill, by a mean 1.6 to 1.9 eV a molecule (47% to 57% of the mean size). Their spread doesn't show this error, and how it's shared among the steps is unknown.", "That check is of clean faces. Among spectators only two values were checked, water's binding among O on Ru and CO's barrier to burning among O on Rh (with 0.44 of a layer, against the measured 0.5), and the mean absolute error was 0.18 eV (20% of the mean size) in rev-vdW-DF2, 0.33 (37%) in r²SCAN+rVV10, 0.18 (21%) in optB88-vdW and 0.27 (30%) in RPBE. These are too few for a pass.", "A lower arrangement may exist. A fragment that is no step's reactant has seldom had such a start.", "Of 161 random states and tops on covered faces, a search twice as long from another seed found one lower by over 0.1 eV for 29 (18%), by 1.12 eV at most, and only a higher one for 25. It found one for 1 of the 2 that had none.", "In 14 random cases with no spin in the narrower cells, VASP's r²SCAN+rVV10 gave the saddles' heights over their two ends within 0.008 eV of this program's on average (1.0% of their mean size), and 0.04 eV at worst."], "outcome": "The top is a saddle that was converged on DFT's forces, with a negative curvature along its mode. DFT relaxations from its two sides gave the structures before and after it. Those could stop at 0.05 eV/Å, so either may be a shelf and no true minimum.", "top_above_the_reactants_eV": {"covered": {"rev-vdW-DF2": 0.39, "r²SCAN+rVV10": 0.3, "optB88-vdW": 0.41, "RPBE": 0.4, "range": "0.11 eV, 29% of their mean size (0.11 eV without RPBE)"}, "clean": {"rev-vdW-DF2": 0.65, "r²SCAN+rVV10": 0.64, "optB88-vdW": 0.69, "RPBE": 0.66}}, "top_above_the_free_molecule_eV": {"covered": {"rev-vdW-DF2": -1.55, "r²SCAN+rVV10": -1.89, "optB88-vdW": -1.57, "RPBE": -0.61, "range": "1.28 eV, 91% of their mean size (0.34 eV without RPBE)", "signs": "agree"}, "clean": {"rev-vdW-DF2": -1.1, "r²SCAN+rVV10": -1.36, "optB88-vdW": -1.04, "RPBE": -0.39}}, "rise_of_the_top_from_the_clean_face_eV": {"rev-vdW-DF2": -0.45, "r²SCAN+rVV10": -0.53, "optB88-vdW": -0.53, "RPBE": -0.22, "range": "0.31 eV, 72% of their mean size (0.08 eV without RPBE)", "signs": "agree"}, "entrance": "PET-MAD pressed the molecule through the layer onto the slab and lifted it off in several ways, and DFT relaxed only the highest point of the lowest one or two, with the height of its centre held and springs that keep its bonds from stretching far, which can raise it. A point whose layer then moved by over 0.8 Å is passed over, so the easiest way in may be lower. It lay 5.2 Å from the slab, and at -0.20 eV against the free molecule in rev-vdW-DF2. So no clear barrier over the gas was seen, but the potential may hide one further in. The layer moved by up to 0.5 Å in that relaxation, so a point further in may lie higher.", "rates": {"about": "By transition-state theory, at kT/h over the highest in free energy of the top and the two sides, with no tunnelling, diffusion or count of equivalent paths. Where two fragments meet, a constant is per site, and is to be multiplied by both coverages. The adsorbate's atoms vibrate harmonically on a rigid slab, with imaginary modes and those under 50 cm⁻¹ raised to that, which understates the entropy of what is loosely bound. They leave out the layer's own vibrations and the entropy of its arrangements. The products apart have no energy here, so no rise to them is counted.", "°C": [200, 300, 400], "forward": {"rev-vdW-DF2_zero_point_change_to_the_top_eV": -0.05, "rev-vdW-DF2_prefactor_over_the_top_at_300_°C_per_s": "1.0e+13", "log10_rate_constant_per_s": {"rev-vdW-DF2": [9.3, 10.0, 10.5], "r²SCAN+rVV10": [10.3, 10.8, 11.2], "optB88-vdW": [9.1, 9.8, 10.4], "RPBE": [9.3, 10.0, 10.5], "range": [1.2, 1.0, 0.8], "range_without_RPBE": [1.2, 1.0, 0.8]}}, "from_the_gas": {"about": "Of an ideal gas that is trapped at every collision, and then either leaves or takes this step, on 15 sites a nm². It assumes a free way to where the path begins, which may be a ready hole in the layer, so the real chance may be orders of magnitude lower.", "collisions_per_site_and_s_at_10_Pa": [8600.0, 7800.0, 7200.0], "log10_chance_per_collision_if_the_way_in_is_free": {"rev-vdW-DF2": [0.0, 0.0, 0.0], "r²SCAN+rVV10": [0.0, 0.0, 0.0], "optB88-vdW": [0.0, 0.0, 0.0], "RPBE": [0.0, -0.2, -0.6], "range": [0.0, 0.2, 0.6], "range_without_RPBE": [0.0, 0.0, 0.0]}}}, "in_rev-vdW-DF2": {"apart": {"AlH3(N(CH3)3)*": "Al to 4 Al and 1 Cu; H to 1 Al (×3)"}, "along_the_path": {"before": {"eV_against_the_top_on_the_structures_mesh": -0.41, "parting_Al1–H15_Å": 1.76, "bonded": "Al to 4 Al and 1 Cu; H to 1 Al (×3)"}, "top": {"eV_against_the_top_on_the_structures_mesh": 0.0, "parting_Al1–H15_Å": 2.62, "bonded": "Al to 4 Al and 1 Cu; H to 1 Al (×3)"}, "after": {"eV_against_the_top_on_the_structures_mesh": -0.14, "parting_Al1–H15_Å": 3.16, "bonded": "Al to 4 Al and 1 Cu; H to 2 Al; H to 1 Al (×2)"}}, "at_the_top": {"bonds_to_the_slab_Å": {"Al1–Cu(s)": [2.52], "Al1–Al(s)": [2.72, 2.74, 2.76, 3.01], "H15–Al(s)": [1.63], "H16–Al(s)": [1.78], "H17–Al(s)": [1.77]}, "own_bonds_Å": {"Al1–N6": 2.06, "C2–N6": 1.49, "N6–C7": 1.49, "N6–C11": 1.49, "Al1–H16": 1.74, "Al1–H17": 1.75}, "bader_charge_e": -0.79, "bader_charges_e": {"Al1": 1.6, "C2": 0.27, "N6": -1.14, "C7": 0.28, "C11": 0.28}, "work_function_eV": {"the_layer_alone": 4.77, "with_it": 4.0}, "wavenumbers_cm-1": "400i 62 66 76 114 154 167 232 248 253 291 299 338 407 414 499 502 603 709 789 971 974 1034 1076 1079 1181 1212 1213 1221 1224 1230 1325 1388 1393 1425 1431 1432 1434 1452 1455 1463 1675 2937 2938 2943 3016 3019 3020 3048 3058 3068", "to_the_nearest_spectators_Å": ["H4–F(l) 2.39", "H12–F(l) 3.12"], "structure_Å": "Al1 0.00 0.00 1.23; C2 1.95 0.04 3.43; H3 2.47 0.82 2.86; H4 2.27 -0.95 3.08; H5 2.19 0.14 4.51; N6 0.48 0.19 3.23; C7 0.07 1.55 3.68; H8 0.37 1.70 4.73; H9 0.56 2.31 3.05; H10 -1.02 1.66 3.58; C11 -0.25 -0.83 4.03; H12 -1.33 -0.72 3.86; H13 0.06 -1.83 3.71; H14 -0.02 -0.70 5.10; H15 1.45 -2.17 0.96; H16 -0.76 -1.56 1.42; H17 -1.56 0.76 1.43; Cu(s) 0.00 -0.05 -1.28; Al(s) -1.84 1.45 -0.18; Al(s) 1.49 1.77 -0.20; Al(s) -1.43 -1.88 -0.19; Al(s) 1.88 -1.58 -0.50; F(l) 3.48 -2.94 2.60; F(l) -4.33 -1.55 4.10"}}, "notes": ["Some of the clean face's values are from a cell of another width."], "run_times": ["a search for a fragment's layers with the learned potential PET-MAD (208 atoms): 3,384 s on 16 vCPUs (AMD EPYC).", "anneals by molecular dynamics, and relaxations with a learned potential, and not DFT (138 atoms): 66 s on one shared H100.", "relaxations with a learned potential, and not DFT (138 atoms): 2 s on one shared H100.", "rev-vdW-DF2 relaxation of a slab in our DFT code, 5 runs (138 atoms): 101 to 178 s each on 16 vCPUs (AMD EPYC).", "rev-vdW-DF2 single point on a slab in our DFT code, with a search for lower electronic states, 3 runs (138 to 155 atoms): 42 to 289 s each on 16 vCPUs (AMD EPYC).", "a search for a fragment's poses with the learned potential PET-MAD (127 atoms): 2,120 s on 16 vCPUs (Intel Xeon).", "a search for a step's saddles with the learned potential PET-MAD, 2 runs (127 to 155 atoms): 2,092 to 2,998 s each on 16 vCPUs (AMD EPYC, Intel Xeon).", "a search for a fragment's poses among spectators with the learned potential PET-MAD (155 atoms): 1,742 s on 16 vCPUs (Intel Xeon).", "rev-vdW-DF2 search for a saddle and its ends in our DFT code, with the learned potential PET-MAD choosing the steps (155 atoms): 4,660 s on 16 vCPUs (Intel Xeon).", "r²SCAN+rVV10 single point on a slab in our DFT code, with a search for lower electronic states, 2 runs (138 to 155 atoms): 188 to 246 s each on 16 vCPUs (AMD EPYC).", "optB88-vdW single point on a slab in our DFT code, with a search for lower electronic states, 2 runs (138 to 155 atoms): 84 to 285 s each on 16 vCPUs (AMD EPYC, Intel Xeon).", "RPBE single point on a slab in our DFT code, with a search for lower electronic states, 2 runs (138 to 155 atoms): 67 to 76 s each on 16 vCPUs (AMD EPYC).", "rev-vdW-DF2 force constants of an adsorbate by finite differences in our DFT code, 3 runs (155 atoms): 1,104 to 1,436 s each on 16 vCPUs (AMD EPYC, Intel Xeon)."]}